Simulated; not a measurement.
{"material": "SrHf₀.₅Sn₀.₅O₃/LaLuO₃ on LaLuO₃(001)", "family": "junctions of perovskite oxides", "design": {"substrate": "LaLuO3", "face": "001", "first": "SrHf0.5Sn0.5O3", "second": "LaLuO3"}, "junction": "SrHf₀.₅Sn₀.₅O₃/LaLuO₃ on LaLuO₃(001)", "structure": "perovskite", "substrate": "LaLuO₃", "face": "(001)", "method": {"program": "dft", "version": "0.2.0 for most permittivities and relaxations of superlattices", "settings": "PAW at 520 eV. Each layer is relaxed in r²SCAN as a strained bulk crystal. Its band edges are those of a dielectric-dependent hybrid, which is PBE0 with its share of exact exchange set once to the inverse of the layer's electronic permittivity in r²SCAN. r²SCAN adds the shifts from a finer k-mesh and from spin–orbit coupling. The potentials at the atoms of an r²SCAN superlattice line up the two layers, whose middles are held while the interfaces relax, and the barriers are the mean of its two interfaces'."}, "check_against_measurements": {"summary": "The barrier for holes was compared with five measured junctions (Schafranek et al., 2011; Treske et al., 2015; Baniecki et al., 2017; Kim et al., 2019; Hoffmann et al., 2026), which are too few for a verdict. Two of the five are photoemission values that their authors think 0.3 and 0.4 eV too small, and two more junctions were left out since laboratories disagree. Its mean error was 0.58 eV in a value, more than the measured values' mean size of 0.34 eV, and 0.43 eV in a change between two junctions, which beats predicting no change (0.73 eV) only through one of the five. Two barriers calculated as 1.1 eV were measured as 0.16 and 0.30 eV, and one calculated as −0.54 eV as 0.15 eV. HSE06, which hadn't been chosen beforehand, did better on the same five, with 0.37 eV in a value and 0.16 eV in a change. The barrier for electrons did worse than predicting no change, with a mean error of 1.2 eV on six junctions, whose values were derived from valence offsets and gaps, or from tunnelling fits that their authors call underestimates (Kim et al., 2017 and 2019; Cho et al., 2021). Alloys and the gaps are unchecked.", "properties": {"barrier for holes": {"bar": "missed, with too few cases, an error in a change of 0.43 eV, against a bar of 0.35 and 0.73 for predicting no change, and an error in a value of 0.58 eV, against a bar of 0.17", "least_change_taken_as_resolved": "0.75 eV"}}, "failed": {"barrier for electrons": "an error in a change of 0.83 eV, against a bar of 0.13 and 0.27 for predicting no change"}}, "warnings": "An alloy is one small ordered cell, the interfaces are undoped, and the atoms don't vibrate. Whether a layer could be grown, or would relax its strain, separate or take another structure, is untested. Each bulk layer keeps a centre of inversion, so a ferroelectric is calculated unpolarised. The superlattice's free planes can polarise. In five junctions with a titanate, barring their moves in the plane changed the r²SCAN line-up by up to 0.05 eV. Relaxed in the DFT code's r²SCAN, eleven alloys' lattice constants lay from 0.1% below to 0.8% above the interpolated ones, so an alloy's strains can be out by that much. Two B cations in equal amounts are in rock-salt order, whose gap may be far from a random alloy's. The layers share an AO plane at one interface and a BO₂ plane at the other, and the barriers are the mean of the two. Those planes leave no charge even where the cations' valences differ, so any electron gas is left out.", "definitions": "The barrier for electrons is the second layer's conduction edge less the first's, and that for holes is the first's valence edge less the second's. Of the four methods, the last is the result, and the only one that the check against measurements speaks of. The substrate only sets the lattice in the plane. Strain is positive under tension, against a lattice that in an alloy is interpolated linearly between calculated ones.", "barriers_from_the_first_layer_into_the_second_eV": {"r²SCAN": {"electrons": 0.733, "holes": -0.677}, "HSE06": {"electrons": 1.222, "holes": -0.46}, "dielectric-dependent hybrid": {"electrons": 1.149, "holes": -0.619}, "that hybrid with spin–orbit coupling": {"electrons": 1.153, "holes": -0.833}}, "calculated_alignment": "staggered (type II)", "layers": [{"material": "SrHf₀.₅Sn₀.₅O₃", "is_an_ordered_model_of_an_alloy": true, "strains_along_the_cell_vectors_in_the_plane_percent": [2.85, 2.85], "principal_strains_in_the_plane_percent": [2.85, 2.85], "strain_along_the_growth_percent": -1.79, "mean_bonds_A": {"Hf–O": 2.096, "Sn–O": 2.088}, "mean_B_O_B_angles_degrees": {"in the plane": 162.1, "across the plane": 156.0}, "electronic_permittivity_r2scan": 3.97, "share_of_exact_exchange": 0.252, "orbitals_of_the_edges_r2scan": {"valence": {"O 2p": 0.995}, "conduction": {"O 2s": 0.273, "O 2p": 0.129, "Hf 5s": 0.006, "Hf 6s": 0.104, "Sn 5s": 0.224, "Sr 4s": 0.013, "Sr 5s": 0.249}}, "gap_eV": {"r²SCAN": 4.532, "HSE06": 5.479, "dielectric-dependent hybrid": 6.238, "that hybrid with spin–orbit coupling": 6.242}, "structure_before_relaxing_A": {"symbols": ["O", "O", "O", "O", "O", "O", "O", "O", "O", "O", "O", "O", "Hf", "Sn", "Sn", "Hf", "Sr", "Sr", "Sr", "Sr"], "cell": [[5.915, 0.0, 0.0], [0.0, 5.915, 0.0], [0.0, 0.0, 7.997925]], "positions": [[1.330875, 1.626625, -0.199927], [4.288375, 1.330875, 0.199927], [1.626625, 4.584125, -0.199927], [4.584125, 4.288375, 0.199927], [0.295781, 0.0, 1.999481], [2.661719, 2.9575, 1.999481], [1.330875, 1.626625, 4.19889], [4.288375, 1.330875, 3.799036], [1.626625, 4.584125, 4.19889], [4.584125, 4.288375, 3.799036], [-0.295781, 0.0, 5.998444], [3.253281, 2.9575, 5.998444], [0.0, 0.0, 0.0], [2.9575, 2.9575, 0.0], [0.0, 0.0, 3.998963], [2.9575, 2.9575, 3.998963], [2.9575, 0.0, 1.999481], [0.0, 2.9575, 1.999481], [2.9575, 0.0, 5.998444], [0.0, 2.9575, 5.998444]]}, "structure_after_relaxing_A": {"symbols": ["O", "O", "O", "O", "O", "O", "O", "O", "O", "O", "O", "O", "Hf", "Sn", "Sn", "Hf", "Sr", "Sr", "Sr", "Sr"], "cell": [[5.915, 0.0, 0.0], [0.0, 5.915, 0.0], [-0.000299, 0.0, 7.98816]], "positions": [[1.364311, 1.592361, 7.700117], [4.321408, 1.362248, 0.286168], [1.593293, 4.552752, 7.701992], [4.550389, 4.322639, 0.288043], [0.417792, 0.072649, 2.010839], [2.539558, 3.030149, 1.983241], [1.363758, 1.595252, 4.280248], [4.321961, 1.365139, 3.706037], [1.59274, 4.549861, 4.282123], [4.550943, 4.319748, 3.707912], [5.496908, -0.072649, 5.977321], [3.375142, 2.884851, 6.004919], [0.0, -0.0, -0.0], [2.9575, 2.9575, -0.0], [-0.00015, -0.0, 3.99408], [2.95735, 2.9575, 3.99408], [2.986656, -0.119901, 1.994564], [-0.029306, 2.837599, 1.999516], [2.928044, 0.119901, 5.993596], [0.029006, 3.077401, 5.988644]]}}, {"material": "LaLuO₃", "is_an_ordered_model_of_an_alloy": false, "strains_along_the_cell_vectors_in_the_plane_percent": [0.0, 0.0], "principal_strains_in_the_plane_percent": [0.0, 0.0], "strain_along_the_growth_percent": 0.03, "mean_bonds_A": {"Lu–O": 2.211}, "warning": "The spin–orbit shift of a valence edge with Lu 4f in it is r²SCAN's, and is too large. In LaLuO₃ the DFT code gives 0.21 eV in r²SCAN, and 0.04 eV in the hybrid itself.", "mean_B_O_B_angles_degrees": {"in the plane": 143.3, "across the plane": 139.9}, "electronic_permittivity_r2scan": 4.36, "share_of_exact_exchange": 0.229, "orbitals_of_the_edges_r2scan": {"valence": {"O 2p": 0.685, "Lu 5p": 0.006, "Lu 4f": 0.269, "La 5p": 0.005, "La 5d": 0.026, "La 4f": 0.008}, "conduction": {"O 2p": 0.017, "Lu 5d": 0.306, "La 5d": 0.125, "La 4f": 0.551}}, "gap_eV": {"r²SCAN": 4.587, "HSE06": 6.241, "dielectric-dependent hybrid": 6.767, "that hybrid with spin–orbit coupling": 6.562}, "structure_before_relaxing_A": {"symbols": ["O", "O", "O", "O", "O", "O", "O", "O", "O", "O", "O", "O", "Lu", "Lu", "Lu", "Lu", "La", "La", "La", "La"], "cell": [[5.915, 0.0, 0.0], [0.0, 5.915, 0.0], [0.0, 0.0, 8.365]], "positions": [[1.330875, 1.626625, -0.209127], [4.288375, 1.330875, 0.209127], [1.626625, 4.584125, -0.209127], [4.584125, 4.288375, 0.209127], [0.295747, 0.0, 2.09125], [2.661753, 2.9575, 2.09125], [1.330875, 1.626625, 4.391627], [4.288375, 1.330875, 3.973373], [1.626625, 4.584125, 4.391627], [4.584125, 4.288375, 3.973373], [-0.295747, 0.0, 6.27375], [3.253247, 2.9575, 6.27375], [0.0, 0.0, 0.0], [2.9575, 2.9575, 0.0], [0.0, 0.0, 4.1825], [2.9575, 2.9575, 4.1825], [2.9575, 0.0, 2.09125], [0.0, 2.9575, 2.09125], [2.9575, 0.0, 6.27375], [0.0, 2.9575, 6.27375]]}, "structure_after_relaxing_A": {"symbols": ["O", "O", "O", "O", "O", "O", "O", "O", "O", "O", "O", "O", "Lu", "Lu", "Lu", "Lu", "La", "La", "La", "La"], "cell": [[5.915, 0.0, 0.0], [0.0, 5.915, 0.0], [0.0, 0.0, 8.367468]], "positions": [[1.164442, 1.797795, 7.836551], [4.121942, 1.159705, 0.530917], [1.793058, 4.755295, 7.836551], [4.750558, 4.117205, 0.530917], [0.707586, 0.289029, 2.091867], [2.249914, 3.246529, 2.091867], [1.164442, 1.797795, 4.714651], [4.121942, 1.159705, 3.652817], [1.793058, 4.755295, 4.714651], [4.750558, 4.117205, 3.652817], [5.207414, -0.289029, 6.275601], [3.665086, 2.668471, 6.275601], [0.0, 0.0, -0.0], [2.9575, 2.9575, -0.0], [0.0, 0.0, 4.183734], [2.9575, 2.9575, 4.183734], [3.028921, -0.263099, 2.091867], [-0.071421, 2.694401, 2.091867], [2.886079, 0.263099, 6.275601], [0.071421, 3.220599, 6.275601]]}}], "superlattice": {"thicknesses_A": {"LaLuO₃": 23.0, "SrHf₀.₅Sn₀.₅O₃": 26.0}, "atoms_held": [1, 3, 6, 8, 11, 14, 17, 20, 23, 26, 29, 31, 34, 36, 39, 42, 45, 48, 51, 53, 56, 59, 63, 66, 70, 73, 76, 79, 82, 85, 89, 92, 95, 98, 102, 105, 108, 111, 115, 118], "structure_before_relaxing_A": {"symbols": ["O", "O", "O", "O", "O", "O", "O", "O", "O", "O", "O", "O", "O", "O", "O", "O", "O", "O", "O", "O", "O", "O", "O", "O", "O", "O", "O", "O", "O", "O", "O", "O", "O", "Lu", "Lu", "Lu", "Lu", "Lu", "Lu", "Lu", "Lu", "Lu", "Lu", "Lu", "La", "La", "La", "La", "La", "La", "La", "La", "La", "La", "La", "O", "O", "O", "O", "O", "O", "O", "O", "O", "O", "O", "O", "O", "O", "O", "O", "O", "O", "O", "O", "O", "O", "O", "O", "O", "O", "O", "O", "O", "O", "O", "O", "O", "O", "O", "O", "O", "O", "O", "Hf", "Hf", "Hf", "Sn", "Sn", "Sn", "Sn", "Sn", "Sn", "Sn", "Hf", "Hf", "Hf", "Sr", "Sr", "Sr", "Sr", "Sr", "Sr", "Sr", "Sr", "Sr", "Sr", "Sr", "Sr", "Sr"], "cell": [[5.915, 0.0, 0.0], [0.0, 5.915, 0.0], [-0.000972, 0.0, 48.972057]], "positions": [[1.16347, 1.797795, 48.44114], [1.164442, 1.797795, 7.836551], [1.164442, 1.797795, 16.204019], [4.121942, 1.159705, 8.898385], [4.121942, 1.159705, 17.265853], [1.792086, 4.755295, 48.44114], [1.793058, 4.755295, 7.836551], [1.793058, 4.755295, 16.204019], [4.750558, 4.117205, 8.898385], [4.750558, 4.117205, 17.265853], [0.707586, 0.289029, 2.091867], [0.707586, 0.289029, 10.459335], [0.707586, 0.289029, 18.826803], [2.249914, 3.246529, 2.091867], [2.249914, 3.246529, 10.459335], [2.249914, 3.246529, 18.826803], [1.164442, 1.797795, 4.714651], [1.164442, 1.797795, 13.082119], [1.164442, 1.797795, 21.449587], [4.121942, 1.159705, 3.652817], [4.121942, 1.159705, 12.020285], [4.121942, 1.159705, 20.387753], [1.793058, 4.755295, 4.714651], [1.793058, 4.755295, 13.082119], [1.793058, 4.755295, 21.449587], [4.750558, 4.117205, 3.652817], [4.750558, 4.117205, 12.020285], [4.750558, 4.117205, 20.387753], [5.207414, 5.625971, 6.275601], [5.207414, 5.625971, 14.643069], [3.665086, 2.668471, 6.275601], [3.665086, 2.668471, 14.643069], [3.665086, 2.668471, 23.010537], [0.0, -0.0, 0.0], [0.0, -0.0, 8.367468], [0.0, -0.0, 16.734936], [2.9575, 2.9575, 8.367468], [2.9575, 2.9575, 16.734936], [0.0, -0.0, 4.183734], [0.0, -0.0, 12.551202], [0.0, -0.0, 20.91867], [2.9575, 2.9575, 4.183734], [2.9575, 2.9575, 12.551202], [2.9575, 2.9575, 20.91867], [3.028921, 5.651901, 2.091867], [3.028921, 5.651901, 10.459335], [3.028921, 5.651901, 18.826803], [5.843579, 2.694401, 2.091867], [5.843579, 2.694401, 10.459335], [5.843579, 2.694401, 18.826803], [2.886079, 0.263099, 6.275601], [2.886079, 0.263099, 14.643069], [0.071421, 3.220599, 6.275601], [0.071421, 3.220599, 14.643069], [0.071421, 3.220599, 23.010537], [1.364536, 1.592361, 24.719534], [1.364237, 1.592361, 32.707694], [1.363938, 1.592361, 40.695854], [4.321334, 1.362248, 25.293745], [4.321035, 1.362248, 33.281905], [4.320736, 1.362248, 41.270065], [4.321408, 1.362248, 0.286168], [1.593518, 4.552752, 24.721409], [1.593219, 4.552752, 32.709569], [1.59292, 4.552752, 40.697729], [4.550315, 4.322639, 25.29562], [4.550016, 4.322639, 33.28378], [4.549717, 4.322639, 41.27194], [4.550389, 4.322639, 0.288043], [0.417718, 0.072649, 27.018416], [0.417419, 0.072649, 35.006576], [0.41712, 0.072649, 42.994736], [2.539484, 3.030149, 26.990818], [2.539185, 3.030149, 34.978978], [2.538886, 3.030149, 42.967138], [1.363684, 1.595252, 29.287825], [1.363385, 1.595252, 37.275985], [1.363086, 1.595252, 45.264145], [4.321887, 1.365139, 28.713614], [4.321588, 1.365139, 36.701774], [4.321289, 1.365139, 44.689934], [1.592666, 4.549861, 29.2897], [1.592367, 4.549861, 37.27786], [1.592068, 4.549861, 45.26602], [4.550869, 4.319748, 28.715489], [4.55057, 4.319748, 36.703649], [4.550271, 4.319748, 44.691809], [5.497133, 5.842351, 22.996738], [5.496834, 5.842351, 30.984898], [5.496535, 5.842351, 38.973058], [5.496236, 5.842351, 46.961218], [3.375068, 2.884851, 31.012496], [3.374769, 2.884851, 39.000656], [3.37447, 2.884851, 46.988816], [-7.4e-05, 0.0, 25.007577], [-0.000373, 0.0, 32.995737], [-0.000672, 0.0, 40.983897], [2.957426, 2.9575, 25.007577], [2.957127, 2.9575, 32.995737], [2.956828, 2.9575, 40.983897], [2.9575, 2.9575, 0.0], [-0.000224, 0.0, 29.001657], [-0.000523, 0.0, 36.989817], [-0.000822, 0.0, 44.977977], [2.957276, 2.9575, 29.001657], [2.956977, 2.9575, 36.989817], [2.956678, 2.9575, 44.977977], [2.986582, 5.795099, 27.002141], [2.986283, 5.795099, 34.990301], [2.985984, 5.795099, 42.978461], [5.88562, 2.837599, 27.007093], [5.885321, 2.837599, 34.995253], [5.885022, 2.837599, 42.983413], [2.928269, 0.119901, 23.013013], [2.92797, 0.119901, 31.001173], [2.927671, 0.119901, 38.989333], [2.927372, 0.119901, 46.977493], [0.028932, 3.077401, 30.996221], [0.028633, 3.077401, 38.984381], [0.028334, 3.077401, 46.972541]]}, "structure_after_relaxing_A": {"symbols": ["O", "O", "O", "O", "O", "O", "O", "O", "O", "O", "O", "O", "O", "O", "O", "O", "O", "O", "O", "O", "O", "O", "O", "O", "O", "O", "O", "O", "O", "O", "O", "O", "O", "Lu", "Lu", "Lu", "Lu", "Lu", "Lu", "Lu", "Lu", "Lu", "Lu", "Lu", "La", "La", "La", "La", "La", "La", "La", "La", "La", "La", "La", "O", "O", "O", "O", "O", "O", "O", "O", "O", "O", "O", "O", "O", "O", "O", "O", "O", "O", "O", "O", "O", "O", "O", "O", "O", "O", "O", "O", "O", "O", "O", "O", "O", "O", "O", "O", "O", "O", "O", "Hf", "Hf", "Hf", "Sn", "Sn", "Sn", "Sn", "Sn", "Sn", "Sn", "Hf", "Hf", "Hf", "Sr", "Sr", "Sr", "Sr", "Sr", "Sr", "Sr", "Sr", "Sr", "Sr", "Sr", "Sr", "Sr"], "cell": [[5.915, 0.0, 0.0], [0.0, 5.915, 0.0], [-0.000972, 0.0, 48.972057]], "positions": [[1.231636, 1.847549, 48.707247], [1.164442, 1.797795, 7.836551], [1.169986, 1.792575, 16.190027], [4.121942, 1.159705, 8.898385], [4.121919, 1.167027, 17.277666], [1.831934, 4.726657, 48.733502], [1.793058, 4.755295, 7.836551], [1.783609, 4.751932, 16.195255], [4.750558, 4.117205, 8.898385], [4.738256, 4.131463, 17.294838], [0.660594, 0.28548, 2.127427], [0.707586, 0.289029, 10.459335], [0.702996, 0.298555, 18.821603], [2.327766, 3.191109, 2.071625], [2.249914, 3.246529, 10.459335], [2.243691, 3.24532, 18.818032], [1.172057, 1.804734, 4.713505], [1.164442, 1.797795, 13.082119], [1.061255, 1.866875, 21.371696], [4.118438, 1.159407, 3.638589], [4.121942, 1.159705, 12.020285], [4.089958, 1.157392, 20.414708], [1.809185, 4.766217, 4.677698], [1.793058, 4.755295, 13.082119], [1.706875, 4.696835, 21.413138], [4.778067, 4.102094, 3.658434], [4.750558, 4.117205, 12.020285], [4.721728, 4.117584, 20.457107], [5.201695, 5.624055, 6.280606], [5.207414, 5.625971, 14.643069], [3.670569, 2.665241, 6.27357], [3.665086, 2.668471, 14.643069], [3.541598, 2.822104, 23.046736], [0.041392, 0.01121, 0.023822], [0.0, 0.0, 8.367468], [-0.003466, 0.006158, 16.736838], [2.9575, 2.9575, 8.367468], [2.953635, 2.959991, 16.737406], [-0.015993, 0.005235, 4.194076], [0.0, 0.0, 12.551202], [0.009466, 0.00668, 20.901705], [2.979006, 2.961117, 4.189554], [2.9575, 2.9575, 12.551202], [2.9056, 2.951665, 20.90648], [2.987165, 5.686386, 2.059368], [3.028921, 5.651901, 10.459335], [3.025193, 5.655637, 18.839324], [5.83862, 2.703998, 2.063394], [5.843579, 2.694401, 10.459335], [5.829772, 2.705032, 18.862625], [2.878655, 0.264369, 6.272601], [2.886079, 0.263099, 14.643069], [0.075814, 3.219436, 6.272922], [0.071421, 3.220599, 14.643069], [0.070179, 3.23105, 22.944276], [1.297861, 1.662349, 24.642333], [1.364237, 1.592361, 32.707694], [1.365856, 1.593275, 40.692786], [4.291519, 1.333371, 25.349177], [4.321035, 1.362248, 33.281905], [4.321618, 1.365186, 41.266373], [4.1468, 1.330432, 0.511012], [1.595309, 4.558042, 24.667118], [1.593219, 4.552752, 32.709569], [1.591841, 4.553295, 40.696154], [4.581259, 4.295785, 25.364003], [4.550016, 4.322639, 33.28378], [4.550154, 4.326005, 41.267822], [4.601433, 4.187606, 0.518146], [0.444894, 0.082801, 27.017261], [0.417419, 0.072649, 35.006576], [0.419553, 0.08397, 42.995495], [2.527978, 3.030959, 26.978242], [2.539185, 3.030149, 34.978978], [2.536865, 3.03787, 42.97139], [1.369757, 1.593501, 29.29182], [1.363385, 1.595252, 37.275985], [1.356466, 1.623741, 45.264934], [4.326208, 1.363251, 28.715872], [4.321588, 1.365139, 36.701774], [4.313976, 1.377388, 44.674852], [1.59759, 4.545421, 29.285792], [1.592367, 4.549861, 37.27786], [1.617637, 4.57728, 45.265773], [4.552059, 4.319089, 28.716211], [4.55057, 4.319748, 36.703649], [4.559536, 4.31429, 44.666561], [5.393003, 5.701105, 23.044787], [5.50111, 5.839748, 30.98185], [5.496535, 5.842351, 38.973058], [5.453003, 5.805248, 46.928695], [3.375416, 2.886515, 31.009983], [3.374769, 2.884851, 39.000656], [3.410507, 2.858183, 47.020808], [-0.039675, 0.02816, 25.00401], [-0.000373, 0.0, 32.995737], [-0.000482, 0.001559, 40.985293], [2.983111, 2.966711, 24.996225], [2.957127, 2.9575, 32.995737], [2.956769, 2.959443, 40.98754], [2.914764, 2.984182, 0.049152], [0.00716, -0.002028, 28.998655], [-0.000523, 0.0, 36.989817], [-0.004356, 0.01595, 44.977875], [2.959772, 2.949352, 28.999552], [2.956977, 2.9575, 36.989817], [2.967224, 2.977545, 44.985439], [2.991908, 5.770873, 27.033225], [2.986283, 5.795099, 34.990301], [2.986089, 5.799219, 42.978444], [5.893032, 2.837351, 27.028618], [5.885321, 2.837599, 34.995253], [5.886759, 2.837891, 42.978171], [2.910237, 0.196859, 22.988582], [2.931641, 0.11454, 31.0079], [2.927671, 0.119901, 38.989333], [2.936315, 0.187394, 46.939329], [0.031341, 3.077276, 31.001415], [0.028633, 3.077401, 38.984381], [0.026061, 3.133823, 46.917684]]}}, "run_times": ["r²SCAN relaxation of a strained layer in the DFT code, 4 runs (20 atoms): 60 to 143 s each on 16 vCPUs (AMD EPYC, Intel Xeon).", "r²SCAN bands and permittivity of a strained layer in the DFT code, 2 runs (20 atoms): 189 to 208 s each on 16 vCPUs (AMD EPYC, Intel Xeon).", "r²SCAN, HSE06, dielectric-dependent hybrid and spin–orbit levels of a strained layer in the DFT code, 2 runs (20 atoms): 148 to 180 s each on 16 vCPUs (AMD EPYC).", "r²SCAN relaxation of the superlattice (120 atoms): 605 s on 16 vCPUs (Intel Xeon)."]}